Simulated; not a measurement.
{"material": "amorphous Ta₅₄Si₁₈Hf₁₇Al₁₁ oxide", "nominal_atomic_percent": {"Al": 3.42, "Hf": 5.29, "O": 68.9, "Si": 5.6, "Ta": 16.8}, "how_its_cells_were_made": "The learned potential PET-MAD-S 1.6 cooled 6 melts of about 99 atoms (starting temperature 4100 to 4400 K) at 90 to 97 K/ps, with its pressure corrected to DFT's, to 45% of their starting temperature, and then to 300 K in a few ps. VASP, in r²SCAN+rVV10 without spin, then relaxed each glass's atoms and volume at 0 K. Springs kept the hot anions from pairing. So fast a quench leaves more disorder than a real glass has, and the composition may really crystallise or unmix.", "cell": "Number 3 of 6. One cell's values scatter about the glass's.", "atoms_in_the_cell": {"Al": 3, "Hf": 6, "O": 71, "Si": 6, "Ta": 17}, "structure": {"method": "A learned potential's quench, last relaxed in r²SCAN+rVV10 by our DFT code.", "cubic_cell_side_angstrom": 11.069, "positions_angstrom": {"Al": [[5.95, 1.92, 0.91], [6.4, 7.32, 0.11], [4.8, 4.84, 4.27]], "Hf": [[8.29, 9.8, 1.43], [8.74, 5.82, 7.27], [1.48, 0.94, 7.42], [1.97, 3.69, 9.44], [8.86, 6.81, 2.25], [0.67, 5.1, 1.54]], "O": [[1.03, 10.72, 9.15], [3.97, 5.05, 7.2], [5.1, 6.98, 1.23], [7.93, 7.91, 0.74], [4.96, 1.04, 7.17], [5.96, 1.1, 10.41], [8.56, 0.84, 1.66], [10.57, 6.49, 6.54], [6.11, 1.05, 2.49], [8.33, 3.3, 3.32], [8.28, 10.34, 3.55], [9.09, 1.33, 5.02], [6.09, 8.83, 10.23], [2.3, 1.7, 2.75], [1.47, 1.65, 5.54], [6.27, 9.67, 1.79], [9.87, 8.78, 2.14], [6.44, 9.3, 5.07], [9.67, 10.23, 10.92], [8.7, 10.2, 6.41], [5.72, 9.61, 7.42], [7.75, 7.62, 6.44], [0.4, 7.97, 10.15], [2.76, 2.75, 7.54], [8.55, 5.02, 5.41], [10.37, 3.58, 1.09], [10.2, 6.41, 0.77], [4.39, 2.71, 1.08], [1.37, 4.09, 3.07], [4.1, 8.96, 5.65], [3.63, 5.77, 3.31], [9.25, 1.93, 10.31], [3.71, 8.82, 2.65], [5.33, 3.32, 8.94], [3.45, 5.26, 9.74], [2.25, 6.36, 0.73], [1.88, 7.72, 5.45], [1.82, 3.52, 0.43], [4.97, 7.3, 7.91], [10.33, 8.71, 4.58], [7.51, 5.52, 1.78], [0.51, 2.45, 8.81], [9.34, 6.6, 9.14], [6.17, 6.02, 10.06], [2.19, 10.31, 6.68], [4.3, 0.0, 4.23], [7.17, 3.11, 1.01], [4.02, 10.71, 9.14], [0.58, 5.42, 10.28], [10.55, 3.41, 4.84], [8.2, 1.53, 7.58], [5.89, 4.07, 3.23], [10.74, 1.53, 2.88], [5.41, 6.31, 5.15], [3.75, 0.12, 1.05], [6.8, 5.32, 7.51], [3.38, 8.11, 10.1], [7.88, 7.64, 3.73], [3.07, 1.93, 9.91], [1.15, 7.11, 2.8], [2.04, 7.55, 7.96], [10.5, 0.94, 7.22], [6.65, 0.86, 5.04], [1.76, 9.85, 4.15], [10.0, 5.37, 3.16], [4.08, 3.5, 5.14], [9.35, 4.08, 8.14], [1.18, 9.54, 1.35], [0.71, 0.92, 0.41], [1.85, 4.66, 5.76], [1.47, 5.22, 8.2]], "Si": [[2.47, 9.24, 5.5], [9.04, 0.67, 6.49], [10.46, 6.62, 10.26], [3.18, 3.89, 6.39], [9.38, 4.31, 4.26], [7.14, 4.06, 2.27]], "Ta": [[2.77, 1.88, 0.98], [5.33, 10.82, 5.81], [0.92, 2.48, 3.95], [4.75, 9.0, 9.04], [3.49, 7.03, 2.03], [10.17, 1.79, 0.99], [4.71, 10.44, 2.46], [5.76, 7.76, 6.19], [5.34, 5.19, 8.62], [2.18, 6.7, 9.65], [0.58, 8.81, 3.05], [7.85, 1.16, 3.58], [9.65, 2.35, 8.57], [1.31, 6.31, 6.6], [4.76, 1.48, 9.06], [0.4, 9.98, 10.7], [8.51, 8.85, 5.01]]}}, "density": {"method": "The volume that VASP's r²SCAN+rVV10 gave after the learned potential's quench.", "known_error": "It was 4% from the measured density (root mean square) in 45 oxide glasses and dense films.", "g_per_cm3": 6.77}, "thermal_conductivity": {"method": "Calculated by the harmonic theory of Allen and Feldman, in r²SCAN+rVV10 without spin, by our plane-wave PAW DFT code. That relaxed the cell's atoms again at its volume, to 0.003 eV/Å, and found its force constants by perturbation theory, at 500 eV and Γ. They were interpolated to 4×4×4 wavevectors, with the long-ranged forces of the Born charges. A mode's diffusivity sums its couplings to the others by the heat flux, and we gave that sum's delta function a Gaussian's standard deviation of 1.2 meV, which is four spacings of the lower half of the modes. The modes have Bose–Einstein statistics, and the structure is frozen at every temperature. Anharmonicity, the long free paths of sound waves, any electrons' heat and a film's interfaces are left out.", "known_error": "It usually reads low, and it failed its check on films. For about 55 bulk oxide glasses at room temperature, it gave a median 0.8 of the measured value, and 0.65 to 1.1 for eight in ten. About a quarter of those were measured as diffusivities, which we multiplied by our own heat capacities. For 19 oxide and nitride films the median was 0.8 too, but that range was 0.5 to 1.6, and it predicted the changes between one laboratory's films no better than assuming none. In–Zn and In–Ga–Zn oxides read 0.45 to 0.75, and no oxide of Hf or Zr could be checked. Other temperatures are nearly unchecked, and the cold values can be much lower still, as Si₃N₄'s was at 100 K.", "at_300_k_w_per_m_k": 0.649, "along_x_y_and_z_at_300_k_w_per_m_k": [0.581, 0.697, 0.67], "by_temperature_w_per_m_k": {"100 K": 0.346, "150 K": 0.458, "200 K": 0.54, "250 K": 0.602, "300 K": 0.649, "400 K": 0.715, "500 K": 0.755, "600 K": 0.78}}, "dielectric_response": {"method": "Perturbation theory in r²SCAN+rVV10 by our DFT code, on a shifted 2×2×2 mesh, with the ions' part from the harmonic modes at Γ. One soft mode can dominate that part in a cell.", "known_error": "These weren't themselves checked against measurements. In 356 oxide cells both constants were a median 2% above those of a method in VASP, whose static constant erred by about 25% against measured oxides. That one was 1.6 to 1.8 times too high for five of nine films with much La or Zr, and only 0.4 to 0.6 of the four highest measured constants, those of Nb₂O₅, SrTa₂O₆, LaLuO₃ and a bismuth borate.", "electronic_dielectric_constant": 3.79, "static_dielectric_constant": 14.6, "mean_born_charges_e": {"Al": 3.33, "Hf": 5.4, "O": -2.24, "Si": 3.55, "Ta": 5.62}}, "run_times": ["r²SCAN+rVV10 relaxation, perturbation theory with a field and Allen–Feldman sums in our DFT code (103 atoms): 627 s on 16 vCPUs (AMD EPYC)."]}